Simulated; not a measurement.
{"series": "Guests making the same hops into vacancies of amorphous TiSi, in which only the guest changes", "guest": "Mg", "host": "amorphous TiSi", "what": "One Mg atom on a site of Ti, hopping into a vacancy of that site's element beside it. A real glass needn't diffuse by vacancies, which can close up, above all when it's warm.", "method": "Plane-wave PAW DFT in our DFT code, in neutral cells at the host's own lattice, with a Gaussian smearing of 0.1 eV and no vibrational terms. r²SCAN relaxed the atoms to about 0.025 eV/Å, and ran climbing-image elastic bands to 0.06, at the one k-point (¼, ¼, ¼) and without the program's default test that a top has only one unstable direction. Its energies are single points with a search for lower electronic states, on a shifted 2×2×2 mesh, with a smooth cutoff centred on 510 eV, and are extrapolated to no smearing. PBEsol and RPBE have the same structures, scaled to the host's volume in that functional, with no relaxation or search of their own, so a very low barrier can come out negative. They start from r²SCAN's state, or for a foreign guest from V to Ni afresh, with a moment on it.", "search": "The learned potential PET-MAD-S 1.6 tried 24 random vacancies, each with up to three of its nearest like atoms. 23 stayed open at both ends of a hop with a barrier, and each took its easiest such hop. r²SCAN ran 12 of them for the host's own atom, and these are among those that it confirmed. So they aren't a fair sample of all its sites, and probably favour that atom over a guest. A guest starts from that atom's band. The potential also relaxed three bowed paths for it, and r²SCAN ran the lowest that went another way, if that was about as low. Other neighbours' hops, and the vacancy's way back round the guest, weren't tried.", "definitions": "The substitution energy is that of exchanging a host atom for the guest, with both elements as reservoirs. It and the binding count from any lower state to which the host relaxed once its atom was put back (host_settled_by_eV). A vacancy's formation energy is against its own element too. The binding is positive where the guest makes the vacancy cheaper to form. The barrier is the path's top over its start. The activation over the host's own atom is the guest's barrier, less that atom's on the same hop and less the binding. An element's reference is its crystal, relaxed in each functional: hexagonal close-packed Mg; hexagonal close-packed Ti. A rate is (kT/h) exp(−barrier/kT), with that prefactor assumed, for a guest that is already at the start. It ignores the hop back, and so is no rate of diffusion. Neighbours lie within 0.45 Å of the sum of the two covalent radii. Charges and volumes are Bader's, and are null where the program warned of unstable basins at or beside the guest, and for Be, whose charges proved erratic. Moments are Hirshfeld's, and in a host that is otherwise no magnet a small one on the cell alone may be an artefact. atoms_near lists those within 3.6 Å of the guest, by their x, y and z from it in Å. band is at the one k-point, and gives each image's distance of the guest from its start in Å, and its energy in eV. Of the other bands, an unfinished one was usually stopped as too high, so its top is no saddle, and one to no well ends under 0.05 eV below its top. band's_warnings are the program's own codes. estimated_change_at_a_relaxed_volume_eV comes from the pressures and the bulk modulus, and isn't included in any value.", "lab_check": "This sort of host hasn't been checked. In metallic glasses, changes between guests in the main method's mean activation over the host's own atom missed those in measured activation energies of diffusion by 105% of their size.", "known_errors": "Sites differ, and one guest's barriers in one host scatter by a median 60% of their mean. A missed path leaves a barrier too high. Twice as many bowed paths from another seed moved 48 barriers by a mean of 0.000 eV (0.0% of their mean size). Going from the one k-point to the mesh moved 1309 barriers of voids and vacancies by a mean of 0.05 eV (5% of their mean size), and a 3×3×3 mesh then moved 16 voids' barriers by a mean of 0.02 eV (1% of their mean size). VASP's r²SCAN, on the same structures, differed from 23 barriers by a mean of 0.005 eV (0.5% of their mean size). The test of a top's order left 13 voids' barriers unchanged, 12 of them in metallic glasses. Three more, in trial cells of nitrides, gave no comparison, as the repeat found a lower start. No larger cell was tried.", "the_host": {"cells": "3 periodic cells with no surface, chosen from four or five for a low energy and no strong Bragg peak, though so small a cell can be partly ordered or demixed. Learned potentials quenched them from the melt (NEP89, under 1 GPa, at about 2, 10 and 30 K/ps). The learned PET-MAD-S 1.6 annealed each briefly and kept whichever of 450 or more local disturbances, swaps of unlike atoms among them, lowered it, and r²SCAN relaxed it to about zero stress. Such a glass can still settle further, and a deposited film can be more porous, less pure or crystalline.", "atoms_in_a_cell": {"Si": 54, "Ti": 54}, "in_r²SCAN_without_spin": {"density_g_cm3": 4.21, "one_cell's_rough_bulk_modulus_GPa": 140, "states_at_the_Fermi_level_per_eV_and_atom": 0.58, "mean_Bader_charges_e": {"Si": -1.16, "Ti": 1.16}}}, "over_the_hops": {"on_Ti_sites": {"substitution_energy_eV": {"count": 4, "mean": {"r²SCAN": 1.34, "PBEsol": 1.35, "RPBE": 1.24}, "r²SCAN's_range": [1.16, 1.7], "r²SCAN's_standard_error": 0.12, "methods'_agreement_beyond_0.05_eV": {"on_each_member's_sign": {"agree": 4, "disagree": 0}, "on_each_pair's_order": {"agree": 5, "disagree": 0, "too_close_to_tell": 1}}}, "binding_to_the_vacancy_eV": {"count": 3, "mean": {"r²SCAN": 0.07, "PBEsol": 0.09, "RPBE": 0.07}, "r²SCAN's_range": [-0.01, 0.13], "r²SCAN's_standard_error": 0.04, "methods'_agreement_beyond_0.05_eV": {"on_each_member's_sign": {"agree": 2, "disagree": 0, "too_close_to_tell": 1}, "on_each_pair's_order": {"agree": 2, "disagree": 0, "too_close_to_tell": 1}}}, "barrier_eV": {"count": 3, "mean": {"r²SCAN": 0.38, "PBEsol": 0.42, "RPBE": 0.37}, "r²SCAN's_range": [0.27, 0.56], "r²SCAN's_standard_error": 0.09, "methods'_agreement_beyond_0.05_eV": {"on_each_member's_sign": {"agree": 3, "disagree": 0}, "on_each_pair's_order": {"agree": 2, "disagree": 0, "too_close_to_tell": 1}}}, "activation_over_the_host's_own_atom_eV": {"count": 2, "mean": {"r²SCAN": -0.75, "PBEsol": -0.82, "RPBE": -0.71}, "r²SCAN's_range": [-0.85, -0.65], "r²SCAN's_standard_error": 0.1, "methods'_agreement_beyond_0.05_eV": {"on_each_member's_sign": {"agree": 2, "disagree": 0}, "on_each_pair's_order": {"agree": 1, "disagree": 0}}}}}, "hops": [{"hop": 1, "cell": 1, "between_sites_of": "Ti", "barrier_eV": {"r²SCAN": 0.27, "PBEsol": 0.3, "RPBE": 0.25}, "end_over_start_eV": {"r²SCAN": -0.28, "PBEsol": -0.22, "RPBE": -0.25}, "substitution_energy_eV": {"r²SCAN": 1.26, "PBEsol": 1.25, "RPBE": 1.15}, "binding_to_the_vacancy_eV": {"r²SCAN": 0.13, "PBEsol": 0.14, "RPBE": 0.14}, "activation_over_the_host's_own_atom_eV": {"r²SCAN": -0.65, "PBEsol": -0.66, "RPBE": -0.59}, "barrier_of_the_host's_own_atom_eV": {"r²SCAN": 0.79, "PBEsol": 0.83, "RPBE": 0.7}, "vacancy's_formation_energy_with_no_guest_eV": {"r²SCAN": 2.57, "PBEsol": 2.69, "RPBE": 2.38}, "log10_of_the_hop's_rate_per_s": {"100 °C": {"r²SCAN": 9.2, "PBEsol": 8.8, "RPBE": 9.6, "spread": 0.8}, "400 °C": {"r²SCAN": 11.1, "PBEsol": 10.9, "RPBE": 11.3, "spread": 0.4}}, "in_r²SCAN": {"with_no_vacancy": {"distance_from_the_site_Å": 0.1, "neighbours": {"Si": {"count": 5, "shortest_Å": 2.72, "mean_Å": 2.84}, "Ti": {"count": 6, "shortest_Å": 2.81, "mean_Å": 2.92}}, "charge_e": 1.54, "volume_Å³": 5.8, "moment_μB": 0.0}, "at_the_start": {"neighbours": {"Si": {"count": 5, "shortest_Å": 2.78, "mean_Å": 2.83}, "Ti": {"count": 5, "shortest_Å": 2.82, "mean_Å": 2.96}}, "charge_e": 1.56, "volume_Å³": 6.1, "moment_μB": 0.0, "atoms_near": "Si 2.11 1.65 -0.77; Si 1.82 -1.57 1.42; Si 0.25 -2.77 -0.27; Ti -1.53 -1.59 -1.76; Si -1.14 1.53 2.12; Ti 1.61 1.38 1.93; Ti -0.11 1.87 -2.22; Si -1.84 -1.96 1.16; Ti -0.27 -0.78 2.95; Ti -3.00 0.41 0.82; Si -1.72 2.62 -0.32; Si -2.57 0.76 -1.72; Si 0.32 -0.42 -3.18; Ti 0.60 3.51 0.33"}, "at_the_top": {"neighbours": {"Si": {"count": 4, "shortest_Å": 2.57, "mean_Å": 2.65}, "Ti": {"count": 4, "shortest_Å": 2.89, "mean_Å": 3.05}}, "charge_e": 1.55, "volume_Å³": 6.7, "moment_μB": 0.0, "atoms_near": "Si 1.39 2.15 -0.26; Si 1.05 -1.30 2.04; Si -0.63 -2.55 0.28; Si -0.51 -0.08 -2.71; Ti -2.32 -1.24 -1.19; Ti -0.90 2.21 -1.67; Ti 0.78 1.68 2.36; Si 1.85 -2.68 -0.12; Ti 0.61 -2.37 -2.35; Si -2.61 -1.63 1.66"}, "moving_most_across_the_top": "the guest", "at_the_end": {"neighbours": {"Si": {"count": 5, "shortest_Å": 2.55, "mean_Å": 2.73}, "Ti": {"count": 6, "shortest_Å": 2.88, "mean_Å": 3.14}}, "charge_e": 1.6, "volume_Å³": 5.8, "moment_μB": 0.0}, "jump_Å": 2.69, "neighbours_left_behind": 7, "other_atoms_that_moved_over_1_Å": [], "band": [[0.0, 0.0], [0.5, 0.15], [1.0, 0.25], [1.4, 0.19], [2.1, -0.02], [2.4, -0.09], [2.6, -0.23], [2.7, -0.29]], "moved_with_spin": false, "rise_in_the_cell's_pressure_from_start_to_top_GPa": 0.18, "estimated_change_at_a_relaxed_volume_eV": {"barrier": 0.0}}}, {"hop": 2, "cell": 1, "between_sites_of": "Ti", "no_binding": "The guest's places with and without the vacancy are 1.2 Å apart, so the difference between two sites might count as binding.", "doubts": ["At the start, the guest lies over 1 Å from its place in the hop of the host's own atom."], "barrier_eV": {"r²SCAN": 0.56, "PBEsol": 0.63, "RPBE": 0.56}, "end_over_start_eV": {"r²SCAN": 0.35, "PBEsol": 0.53, "RPBE": 0.39}, "substitution_energy_eV": {"r²SCAN": 1.7, "PBEsol": 1.72, "RPBE": 1.57}, "barrier_of_the_host's_own_atom_eV": {"r²SCAN": 0.69, "PBEsol": 0.48, "RPBE": 0.59}, "vacancy's_formation_energy_with_no_guest_eV": {"r²SCAN": 2.22, "PBEsol": 2.21, "RPBE": 2.04}, "log10_of_the_hop's_rate_per_s": {"100 °C": {"r²SCAN": 5.4, "PBEsol": 4.4, "RPBE": 5.4, "spread": 1.0}, "400 °C": {"r²SCAN": 9.0, "PBEsol": 8.4, "RPBE": 9.0, "spread": 0.6}}, "in_r²SCAN": {"with_no_vacancy": {"distance_from_the_site_Å": 0.1, "neighbours": {"Si": {"count": 8, "shortest_Å": 2.57, "mean_Å": 2.73}, "Ti": {"count": 5, "shortest_Å": 2.9, "mean_Å": 3.13}}, "charge_e": 1.6, "volume_Å³": 5.3, "moment_μB": 0.0}, "at_the_start": {"neighbours": {"Si": {"count": 6, "shortest_Å": 2.62, "mean_Å": 2.72}, "Ti": {"count": 4, "shortest_Å": 2.87, "mean_Å": 3.06}}, "charge_e": 1.58, "volume_Å³": 5.8, "moment_μB": 0.0, "atoms_near": "Si 1.11 2.28 -0.66; Si 0.48 -0.14 -2.61; Si -1.96 1.17 1.44; Si 1.32 -0.28 2.40; Si -2.15 -1.76 0.08; Si 1.45 -2.23 0.83; Ti 0.11 -2.47 -1.47; Ti 0.35 2.11 1.98; Ti -1.11 -0.91 2.62; Si -1.82 -0.54 -2.82; Ti -1.58 3.05 -0.29; Si -3.29 1.11 -0.54"}, "at_the_top": {"neighbours": {"Si": {"count": 5, "shortest_Å": 2.52, "mean_Å": 2.65}, "Ti": {"count": 3, "shortest_Å": 2.85, "mean_Å": 2.98}}, "charge_e": 1.58, "volume_Å³": 5.8, "moment_μB": 0.0, "atoms_near": "Si -0.03 2.48 -0.44; Si -0.51 -2.15 1.27; Si -0.60 -0.01 -2.51; Si 0.42 -0.28 2.62; Ti -0.90 -2.35 -1.33; Si 2.75 -0.87 0.61; Ti 2.16 1.60 1.26; Si 2.56 0.82 -1.50; Ti -0.61 2.13 2.17; Si 1.64 -2.49 -1.01; Si -3.00 -1.59 0.35; Si -2.87 1.23 1.60"}, "moving_most_across_the_top": "the guest", "at_the_end": {"neighbours": {"Si": {"count": 6, "shortest_Å": 2.57, "mean_Å": 2.71}, "Ti": {"count": 4, "shortest_Å": 2.93, "mean_Å": 3.1}}, "charge_e": 1.59, "volume_Å³": 5.7, "moment_μB": 0.0}, "jump_Å": 1.88, "neighbours_left_behind": 5, "other_atoms_that_moved_over_1_Å": ["Si 1.1", "Si 1.1"], "band": [[0.0, 0.0], [0.1, 0.06], [0.1, 0.16], [0.1, 0.28], [0.1, 0.3], [0.7, 0.55], [1.0, 0.58], [1.4, 0.54], [1.6, 0.45], [1.9, 0.4], [1.9, 0.41]], "band's_warnings": ["neb_end_point"], "moved_with_spin": false, "rise_in_the_cell's_pressure_from_start_to_top_GPa": 0.2, "estimated_change_at_a_relaxed_volume_eV": {"barrier": 0.01}}}, {"hop": 3, "cell": 2, "between_sites_of": "Ti", "no_barrier": "From both sites the guest relaxed to within 1 Å of one place, so it makes no hop between them.", "substitution_energy_eV": {"r²SCAN": 1.24, "PBEsol": 1.26, "RPBE": 1.15}, "binding_to_the_vacancy_eV": {"r²SCAN": -0.01, "PBEsol": 0.0, "RPBE": -0.01}, "barrier_of_the_host's_own_atom_eV": {"r²SCAN": 1.09, "PBEsol": 1.05, "RPBE": 1.0}, "vacancy's_formation_energy_with_no_guest_eV": {"r²SCAN": 1.97, "PBEsol": 2.03, "RPBE": 1.84}, "in_r²SCAN": {"with_no_vacancy": {"distance_from_the_site_Å": 0.1, "neighbours": {"Si": {"count": 5, "shortest_Å": 2.58, "mean_Å": 2.73}, "Ti": {"count": 8, "shortest_Å": 2.86, "mean_Å": 3.07}}, "charge_e": 1.56, "volume_Å³": 5.7, "moment_μB": 0.0}, "at_the_start": {"neighbours": {"Si": {"count": 5, "shortest_Å": 2.63, "mean_Å": 2.79}, "Ti": {"count": 6, "shortest_Å": 2.83, "mean_Å": 3.09}}, "charge_e": 1.57, "volume_Å³": 6.0, "moment_μB": 0.0, "atoms_near": "Si 2.07 0.50 -1.54; Si -1.30 -1.14 -2.05; Si -1.45 -0.60 2.34; Ti -2.81 -0.29 -0.14; Ti 0.99 0.53 2.60; Si 2.30 1.63 0.59; Si -2.08 2.09 0.20; Ti 2.81 -0.97 0.55; Ti 1.24 -1.79 -2.17; Si -1.20 2.03 -1.97; Si 1.22 -3.07 0.31; Ti 0.21 0.53 -3.34; Ti 0.26 3.23 1.02; Si 1.38 -1.93 2.45"}}}, {"hop": 4, "cell": 3, "between_sites_of": "Ti", "barrier_eV": {"r²SCAN": 0.31, "PBEsol": 0.34, "RPBE": 0.29}, "end_over_start_eV": {"r²SCAN": 0.11, "PBEsol": 0.2, "RPBE": 0.13}, "substitution_energy_eV": {"r²SCAN": 1.16, "PBEsol": 1.17, "RPBE": 1.07}, "binding_to_the_vacancy_eV": {"r²SCAN": 0.08, "PBEsol": 0.13, "RPBE": 0.09}, "activation_over_the_host's_own_atom_eV": {"r²SCAN": -0.85, "PBEsol": -0.97, "RPBE": -0.82}, "barrier_of_the_host's_own_atom_eV": {"r²SCAN": 1.08, "PBEsol": 1.18, "RPBE": 1.02}, "vacancy's_formation_energy_with_no_guest_eV": {"r²SCAN": 2.47, "PBEsol": 2.56, "RPBE": 2.29}, "log10_of_the_hop's_rate_per_s": {"100 °C": {"r²SCAN": 8.7, "PBEsol": 8.3, "RPBE": 8.9, "spread": 0.6}, "400 °C": {"r²SCAN": 10.8, "PBEsol": 10.6, "RPBE": 10.9, "spread": 0.3}}, "in_r²SCAN": {"with_no_vacancy": {"distance_from_the_site_Å": 0.2, "neighbours": {"Si": {"count": 5, "shortest_Å": 2.71, "mean_Å": 2.79}, "Ti": {"count": 4, "shortest_Å": 2.91, "mean_Å": 3.11}}, "charge_e": 1.6, "volume_Å³": 6.0, "moment_μB": 0.0}, "at_the_start": {"neighbours": {"Si": {"count": 5, "shortest_Å": 2.7, "mean_Å": 2.82}, "Ti": {"count": 3, "shortest_Å": 3.13, "mean_Å": 3.27}}, "charge_e": 1.6, "volume_Å³": 6.5, "moment_μB": 0.0, "atoms_near": "Si 2.14 1.58 0.45; Si 0.15 -1.23 2.48; Si -1.49 -0.72 -2.30; Si -1.16 -2.49 -0.83; Si -2.62 1.24 -0.31; Ti -2.15 0.36 2.24; Si 1.01 2.46 -1.68; Si 2.05 -1.56 -1.85; Si 0.46 0.20 -3.18; Ti 1.15 -3.07 0.22; Ti 1.01 1.25 2.99; Ti 3.41 -0.57 0.20; Si -3.37 -1.04 0.48; Ti -1.73 -2.63 1.70"}, "at_the_top": {"neighbours": {"Si": {"count": 3, "shortest_Å": 2.56, "mean_Å": 2.66}, "Ti": {"count": 3, "shortest_Å": 2.93, "mean_Å": 3.11}}, "charge_e": 1.57, "volume_Å³": 7.1, "moment_μB": 0.0, "atoms_near": "Si 2.53 0.34 0.23; Si -2.51 0.05 -0.61; Si 1.35 1.30 -2.14; Ti -1.99 -0.83 1.99; Ti 1.26 0.09 2.76; Si -0.91 1.51 2.58; Si 0.36 -2.34 2.08; Ti -1.27 0.88 -2.97; Si -1.21 -1.90 -2.53; Si -2.06 2.62 -0.70; Si -0.08 3.56 0.23"}, "moving_most_across_the_top": "the guest", "at_the_end": {"neighbours": {"Si": {"count": 6, "shortest_Å": 2.64, "mean_Å": 2.73}, "Ti": {"count": 5, "shortest_Å": 3.03, "mean_Å": 3.22}}, "charge_e": 1.58, "volume_Å³": 6.3, "moment_μB": 0.0}, "jump_Å": 2.21, "neighbours_left_behind": 4, "other_atoms_that_moved_over_1_Å": [], "band": [[0.0, 0.0], [0.3, 0.05], [0.6, 0.16], [0.9, 0.3], [1.2, 0.34], [1.7, 0.26], [1.9, 0.19], [2.2, 0.13]], "other_bands'_tops_eV": ["0.44"], "moved_with_spin": false, "rise_in_the_cell's_pressure_from_start_to_top_GPa": 0.26, "estimated_change_at_a_relaxed_volume_eV": {"barrier": 0.0}}}], "run_times": ["r²SCAN relaxations and elastic bands in our DFT code, for a hop into a vacancy, 4 runs (107 atoms): 23 to 32 s each on one H200.", "searches for lower electronic states, and single points in r²SCAN, PBEsol and RPBE, in our DFT code, 6 runs (107 to 108 atoms): 31 to 106 s each on one H200.", "a search for paths on the learned potential PET-MAD-S 1.6, 4 runs (107 atoms): 46 to 276 s each on 4 vCPUs (Intel Xeon).", "r²SCAN relaxations and elastic bands in our DFT code, for a hop into a vacancy, 4 runs (107 atoms): 16 to 38 s each on one H100.", "searches for lower electronic states, and single points in r²SCAN, PBEsol and RPBE, in our DFT code, 9 runs (107 to 108 atoms): 33 to 104 s each on one H100.", "r²SCAN relaxations in our DFT code, of a guest on the host's site, 4 runs (108 atoms): 161 to 322 s each on 8 vCPUs (Intel Xeon).", "r²SCAN relaxation of an element's crystal in our DFT code, 2 runs (2 atoms): 7 to 12 s each on 8 vCPUs (AMD EPYC).", "PBEsol relaxation of an element's crystal in our DFT code, 2 runs (2 atoms): 6 to 8 s each on 8 vCPUs (AMD EPYC).", "RPBE relaxation of an element's crystal in our DFT code, 2 runs (2 atoms): 7 to 8 s each on 8 vCPUs (AMD EPYC)."]}